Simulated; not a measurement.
{"formula": "NdFeSi", "space_group": "P4/nmm", "property": "a calculation that gave no result", "of": {"calculation": "the spins' linear response", "settings": {"transition": "Néel", "functional": "r2SCAN"}}, "method": {"name": "the spins' linear response, for the crystal as relaxed in r²SCAN", "program": "our DFT code"}, "notes": ["The remaining notes are on the crystal's structure and ground state.", "Nd is calculated as trivalent, with its 4f electrons held in the core, so their moment and levels are left out. Its PAW file is pslibrary's, regenerated with an added f projector that was set by agreement with VASP.", "r²SCAN puts the magnetic metals Cr, Fe and Co too low in energy beside many of their compounds, so one that has been made can seem unstable, most of all where that element is among its competing phases.", "r²SCAN can give a metal moments that are too large, or that the real one lacks, and can choose the wrong order."], "caution": "The crystal's structure or ground state is in some doubt; see the notes after the results.", "structure": {"origin_choice": 2, "cell": {"a": 4.155, "c": 6.837}, "sites": [["Nd", "2c", 0.25, 0.25, 0.3228], ["Fe", "2a", 0.75, 0.25, 0], ["Si", "2c", 0.25, 0.25, 0.8178]], "relaxed_in": "r²SCAN", "starting_structure": "a calculated one from the Materials Project"}, "ground_state": {"method": "r²SCAN", "program": "our DFT code", "energy_above_hull_meV_per_atom": 67, "magnetic_order_without_4f_moments": "antiferromagnetic"}, "notes_on_the_results": {"notes": ["The calculation in r²SCAN gave no ordering temperature. The response couldn't be completed, as happens where a moment dies on the finer mesh or the state is unstable, so there are no values.", "The remaining notes are on the crystal's structure and ground state.", "Learned potentials relaxed some other structures of this formula and put them higher, and DFT didn't calculate them, so one may still be lower.", "In its magnetic order, a distortion strains the crystal by up to 0.7%, which is averaged out in the structure that is given."]}, "run_times": {"this_calculation": ["Our DFT code, r²SCAN single point (12 atoms, 72 k-points, spin-polarised, light settings): 16 s on 4 vCPUs (AMD EPYC).", "Our DFT code, r²SCAN single point with exchange couplings, stopped by an error (12 atoms, 432 k-points, spin-polarised): 6.3 min on 16 vCPUs (AMD EPYC).", "Together these used 1.7 vCPU-hours."]}}